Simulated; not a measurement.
{"formula": "La2MgIr3Ge4", "space_group": "P-4m2", "property": "relaxed structure and formation energy", "method": {"name": "r²SCAN", "program": "dft", "known_error": "On alloys and other crystals with few anions or none in our tests, it missed measured formation enthalpies by 0.05 eV per atom and volumes by 1.5% on average. Its competing phases and elements may have used any of our builds. Put on one zero, their energies agreed within 0.13 meV per atom in nine of ten, but about one magnetic run in fifty ended in another state."}, "notes": ["A learned potential took the relaxation's first steps, and DFT finished it. No distortion of lower symmetry was looked for, except any that an order of spins or orbitals brings, so the crystal may be unstable against one.", "The values with spin–orbit coupling rest on a further run, with no atom moved. All the others leave it out.", "The hull is built from a list of measured and predicted phases of these elements, in the same method. Most of those were relaxed by a learned potential and then loosely by DFT, which in a few left the potential's cell as it was.", "In our tests the cohesive energies of 22 transition metals missed by 0.4 eV per atom on average, and a compound carries its elements' errors in proportion.", "The states at the Fermi level are averaged over about 0.1 eV.", "A label such as Ir1 counts that element's sites, in the structure's order.", "The formation energy is relative to double hcp La, hcp Mg, fcc Ir and diamond Ge.", "Our list of phases has no other structure of this formula, so none was compared."], "structure": {"cell": {"a": 4.324, "c": 10.406}, "sites": [["La", "2g", 0, 0.5, 0.2625], ["Mg", "1a", 0, 0, 0], ["Ir", "1b", 0.5, 0.5, 0], ["Ir", "2g", 0, 0.5, 0.6198], ["Ge", "1c", 0.5, 0.5, 0.5], ["Ge", "1d", 0, 0, 0.5], ["Ge", "2g", 0, 0.5, 0.8566]], "relaxed_in": "r²SCAN", "before_relaxation": {"source": "a calculated one from the Alexandria database", "space_group": "P-4m2", "cell": {"a": 4.348, "c": 10.468}, "sites": [["La", "2g", 0, 0.5, 0.2636], ["Mg", "1a", 0, 0, 0], ["Ir", "1b", 0.5, 0.5, 0], ["Ir", "2g", 0, 0.5, 0.6206], ["Ge", "1c", 0.5, 0.5, 0.5], ["Ge", "1d", 0, 0, 0.5], ["Ge", "2g", 0, 0.5, 0.8568]]}}, "values": {"formation_energy_eV_per_atom": -0.782, "energy_above_hull_meV_per_atom": 44, "cohesive_energy_eV_per_atom": 5.43, "band_gap_eV": 0.0, "states_at_fermi_level_per_eV_per_atom": 0.55, "unenhanced_sommerfeld_coefficient_mJ_per_K2_per_mol_of_atoms": 1.3, "density_g_per_cm3": 9.98, "volume_Å3_per_atom": 19.46, "magnetic_order": "none", "formation_energy_with_spin_orbit_eV_per_atom": -0.779, "band_gap_with_spin_orbit_eV": 0.0, "states_at_fermi_level_with_spin_orbit_per_eV_per_atom": 0.55, "dimensions_of_bonding": 3, "is_polar": false, "nearest_neighbours_Å": {"Ir–Ge": 2.46, "Mg–Ge": 2.63, "La–Ge": 3.28}, "neighbours": {"La": "8 Ge (4 at 3.28 and 4 at 3.30 Å), 6 Ir (4 at 3.29 and 2 at 3.48 Å) and 2 Mg at 3.48 Å", "Mg": "4 Ge at 2.63 Å, 4 Ir at 3.06 Å and 4 La at 3.48 Å", "Ir1": "4 Ge at 2.63 Å, 4 Mg at 3.06 Å and 4 La at 3.48 Å", "Ir2": "5 Ge (1 at 2.46 and 4 at 2.50 Å) and 4 La at 3.29 Å", "Ge1 and Ge2": "4 Ir at 2.50 Å, 4 Ge at 3.06 Å and 4 La at 3.28 Å", "Ge3": "3 Ir (1 at 2.46 and 2 at 2.63 Å), 2 Mg at 2.63 Å and 4 La at 3.30 Å"}, "shortest_distances_of_other_pairs_Å": {"Ir–Ir": 3.95}, "lowest_mixture_of_other_formulas": [{"formula": "LaIrGe2", "space_group": "Cmcm", "share_of_atoms": 0.4, "formation_energy_eV_per_atom": -0.896, "structure_is_by_analogy": true}, {"formula": "La3Ir4Ge4", "space_group": "Immm", "share_of_atoms": 0.275, "formation_energy_eV_per_atom": -0.922, "structure_is_by_analogy": true}, {"formula": "Mg2IrGe", "space_group": "P6_3/mmc", "share_of_atoms": 0.2, "formation_energy_eV_per_atom": -0.527, "structure_is_from": "OQMD"}, {"formula": "LaIr2Ge2", "space_group": "P4/nmm", "share_of_atoms": 0.125, "formation_energy_eV_per_atom": -0.869, "structure_is_from": "the Materials Project"}], "energy_above_that_mixture_meV_per_atom": 44}, "notes_on_the_results": {"notes": ["No lower state came from starting with parallel or opposed spins."]}, "run_times": {"relaxation_and_ground_state": ["The learned potential PET-MAD, first guess at the structure, which DFT may not use (10 atoms): 10 s on 4 vCPUs (Intel Xeon).", "r²SCAN single point, 9 runs (10 atoms): from 11 s (196 k-points, light settings) to 25 s (192 k-points, spin-polarised, light settings) on 4 vCPUs (AMD EPYC), summing to 2.8 min.", "r²SCAN single point, 3 runs (20 atoms, spin-polarised, light settings): from 19 s (100 k-points) to 29 s (128 k-points) on 16 vCPUs (AMD EPYC), summing to 69 s.", "r²SCAN relaxation (10 atoms, 196 k-points, 5 steps): 37 s on 4 vCPUs (AMD EPYC).", "r²SCAN single point with band energies (10 atoms, 256 k-points, bands at 115 k-points): 14 s on 16 vCPUs (AMD EPYC).", "r²SCAN single point with density of states (10 atoms, 147 k-points, 1,176-point k-mesh for the density of states): 11 s on 16 vCPUs (AMD EPYC).", "r²SCAN+SOC single point with density of states (10 atoms, 147 k-points, 1,176-point k-mesh for the density of states): 45 s on 16 vCPUs (AMD EPYC).", "Together these used 51 vCPU-minutes."]}}